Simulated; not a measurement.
{"material": "amorphous SiO₂/largely crystalline HfO₂ with an oxide layer of 75% Ta and 25% Y", "family": "dipole layers between amorphous silica and largely crystalline hafnia", "design": {"dopant": "Ta", "codopant": "Y", "share": 25}, "added_cations_1e14_per_cm2": {"Ta": 5.44, "Y": 1.81}, "method": "Learned potentials made this structure. NEP89 quenched the two films, and PET-MAD relaxed them, and then, with every mass set to 25 u, melted the middle of the stack at 5000 K, held it at 3200 K for 4.5 ps, cooled it to 1400 K in 9 ps and then to 100 K, and relaxed it. r²SCAN at 500 eV (PAW, Γ point, dipole correction) then relaxed it for up to 12 steps, towards 0.12 eV/Å. Atoms tagged 0 stayed where the potentials put them, and those tagged 2 moved as one body. The undoped stacks' and crystalline oxides' values were calculated beforehand in the DFT code, with the same PAW files. A threshold shift is the vacuum step of a blank, which is the same stack with a layer of HfO₂, less this stack's.", "check_against_measurements": "This method missed its check: for six elements, differences between mean shifts were 0.32 V off, where 0.25 was allowed and predicting no change gives 0.44. That supports a large change's direction, and not its size. The other quantities are unchecked. Measured with Y alone, in other stacks: −0.14 V for 0.1 nm of its oxide, and −0.22 V for 0.7 nm (Zheng et al., IEEE Transactions on Electron Devices, 2022).", "limits": "There is no silicon channel, gate metal or fixed charge, and the layer was put at the interface by hand. The potentials have no explicit long-range electrostatics. PET-MAD's energies favour large dipoles more than r²SCAN's do, so it probably exaggerates differences between layers. The slab's free faces can set its gap. The melt's height is fixed by an assumed volume for each oxide, which the added thickness mostly repeats.", "note": "This is one small glass. Its step scatters from glass to glass by 0.6 to 1.2 V, depending on the layer, so only the mean of many is a prediction. A state's shares are as the DFT code divides it among the atoms, and another division would give other shares.", "zero_of_the_shifts": "The blank only adds HfO₂ to HfO₂, which should shift nothing, yet its vacuum step lies 0.26 ± 0.05 V from that of the stack with no layer, for an unknown cause. So the zero of these shifts is unsure by about that much, and those from the blank were mostly more negative than the measured ones. This layer's mean shift is negative from the blank and positive from the stack with no layer, so the calculation doesn't show which way it moves a threshold.", "threshold_shift_of_all_cells_V": {"mean": -0.207, "standard_error": 0.069, "cells": 126, "mean_from_the_stack_with_no_layer": 0.056}, "r2SCAN": {"vacuum_step_hafnia_less_silica_eV": -0.845, "slab_gap_eV": 3.78, "highest_filled_state_shares": {"O": 0.95, "Si": 0.0, "Hf": 0.05, "Ta": 0.0, "Y": 0.0}, "lowest_empty_state_shares": {"O": 0.34, "Si": 0.02, "Hf": 0.02, "Ta": 0.61, "Y": 0.01}, "threshold_shift_V": -0.121, "largest_force_left_eV_per_angstrom": 0.103, "dopants": {"Ta": {"effective_coordination_number": 5.08, "oxygen_bond_angstrom": 1.946, "share_of_its_oxygens_on_Si": 0.44, "share_of_its_oxygens_on_Hf": 0.37}, "Y": {"effective_coordination_number": 4.31, "oxygen_bond_angstrom": 2.212, "share_of_its_oxygens_on_Si": 0.56, "share_of_its_oxygens_on_Hf": 0.33}}, "Si_O_Si_bridges": 38, "oxygens_on_one_Si": 20, "O_O_bonds": 0}, "HSE06_on_that_structure": {"vacuum_step_hafnia_less_silica_eV": -0.934, "slab_gap_eV": 4.886}, "structure_from_the_learned_potentials": {"cell_angstrom": [10.5, 10.5, 29.0], "elements": "O Si Si Si O O O Si O O O O O O O Si O O Si Si O O Si O O Si O O Si O Si O Si O Si O O O Si O O O O O Si Si O O O Si O O O O Si O O Si O O O O O Si O Si O Si Si Si O O O O Hf O O O Hf Hf O Hf O Hf Hf O O Hf O O O O Hf O O O O Hf Hf O O O Hf O O Hf O O O O Hf O Hf Hf O O Hf Hf Hf O O O O O O O O O Hf O O Hf Hf Hf Hf O O O O Hf O O O O O O O Ta Ta O O O O O O Y O O O Ta Y O O Ta O Ta O O Ta O", "tags": "00010101100101010011101101110001011110000001000010010101011110101100010112121211111222221212111212222222112122211212121121221211112122121122211111111111111111111111111111", "positions_angstrom": [[7.743, 0.365, 5.344], [9.655, 6.299, 7.963], [7.18, 1.645, 6.219], [7.961, 6.885, 10.463], [1.966, 5.513, 5.546], [2.774, 3.797, 9.542], [10.245, 7.582, 7.178], [2.48, 9.031, 10.094], [9.833, 0.237, 10.094], [6.762, 8.245, 5.15], [7.498, 1.3, 7.797], [0.647, 2.514, 10.504], [8.402, 5.485, 7.312], [2.556, 6.258, 13.066], [0.429, 5.288, 7.885], [7.331, 7.742, 19.04], [3.124, 0.401, 6.571], [3.268, 7.054, 7.309], [3.737, 10.264, 15.135], [1.924, 3.515, 10.863], [6.631, 7.667, 9.905], [9.973, 4.476, 5.593], [5.119, 7.508, 10.491], [5.276, 7.044, 12.039], [5.882, 6.712, 7.137], [1.419, 6.472, 11.911], [8.466, 0.396, 12.288], [7.285, 10.296, 9.923], [1.796, 0.036, 7.441], [5.55, 1.588, 6.02], [4.544, 6.226, 7.895], [1.756, 7.688, 10.827], [3.195, 3.532, 7.987], [9.212, 6.878, 9.4], [9.666, 0.26, 13.364], [9.988, 9.163, 13.458], [8.513, 0.636, 17.212], [1.057, 1.199, 8.335], [6.973, 10.341, 8.346], [4.412, 6.795, 5.01], [4.245, 4.676, 7.513], [9.366, 8.758, 5.159], [4.045, 2.17, 8.096], [4.076, 8.772, 10.39], [7.913, 9.271, 5.739], [8.308, 4.665, 5.915], [7.144, 5.593, 5.112], [2.264, 9.379, 8.486], [8.563, 3.329, 13.317], [2.872, 6.86, 5.731], [5.365, 10.351, 7.988], [4.511, 6.364, 9.506], [7.734, 9.245, 7.388], [2.595, 2.728, 12.103], [6.051, 6.814, 5.525], [3.605, 1.407, 15.563], [7.751, 3.126, 5.889], [8.388, 0.722, 10.692], [8.176, 2.275, 10.472], [1.858, 10.46, 10.662], [0.007, 6.635, 12.686], [1.903, 3.441, 6.975], [7.78, 5.36, 10.882], [0.908, 4.65, 6.452], [1.167, 4.938, 11.242], [5.886, 6.695, 13.491], [0.64, 10.018, 6.47], [0.274, 8.526, 5.978], [4.538, 0.976, 7.138], [0.752, 0.948, 9.924], [1.712, 7.989, 5.341], [1.084, 5.888, 15.425], [8.961, 5.78, 14.671], [2.174, 6.071, 22.168], [10.118, 2.503, 19.878], [10.147, 2.576, 21.962], [8.61, 8.727, 18.945], [2.175, 9.572, 22.171], [4.632, 2.72, 19.912], [3.863, 6.005, 19.993], [6.381, 2.725, 15.223], [0.224, 6.118, 19.421], [2.113, 6.05, 19.072], [3.64, 9.57, 23.568], [6.305, 0.828, 22.467], [7.42, 2.579, 22.169], [4.892, 6.077, 21.984], [6.305, 7.826, 22.467], [0.401, 2.022, 17.998], [4.935, 0.824, 23.941], [6.209, 4.103, 20.343], [7.751, 4.328, 23.985], [10.18, 9.626, 19.798], [3.419, 4.153, 20.398], [0.462, 4.282, 20.249], [7.417, 9.577, 22.172], [9.06, 3.325, 15.985], [3.64, 2.57, 23.569], [8.897, 2.576, 23.549], [10.19, 7.826, 23.916], [7.749, 0.829, 23.984], [10.146, 6.075, 21.962], [3.639, 6.071, 23.566], [4.892, 9.576, 21.985], [0.586, 7.886, 20.347], [2.252, 0.978, 18.627], [2.492, 7.82, 23.985], [8.913, 0.763, 20.036], [2.492, 4.321, 23.984], [4.936, 7.822, 23.942], [1.061, 0.821, 22.45], [7.933, 6.285, 19.424], [2.439, 8.347, 17.631], [1.06, 4.321, 22.447], [3.567, 10.095, 18.022], [2.492, 0.82, 23.99], [7.196, 4.604, 18.63], [8.897, 6.075, 23.549], [5.306, 6.32, 16.646], [2.474, 3.766, 14.417], [10.191, 4.322, 23.917], [4.684, 6.682, 14.594], [10.188, 0.826, 23.917], [4.936, 4.324, 23.943], [3.286, 6.757, 16.612], [4.893, 2.578, 21.986], [6.085, 0.938, 20.365], [1.005, 1.702, 15.393], [4.822, 9.76, 19.653], [1.019, 9.809, 18.292], [2.175, 2.57, 22.171], [4.759, 2.746, 16.482], [1.06, 7.822, 22.447], [8.896, 9.575, 23.549], [7.37, 1.179, 18.823], [7.419, 6.076, 22.17], [6.644, 7.684, 17.494], [8.439, 3.059, 18.947], [7.75, 7.825, 23.984], [6.305, 4.326, 22.468], [10.146, 9.576, 21.962], [3.448, 2.546, 18.102], [0.939, 0.91, 20.308], [9.097, 0.624, 14.841], [9.559, 5.345, 17.765], [3.068, 0.194, 13.639], [7.045, 7.714, 14.068], [7.625, 4.047, 14.705], [2.128, 1.839, 13.818], [6.216, 10.173, 18.145], [9.121, 8.042, 15.665], [2.67, 9.266, 15.817], [6.232, 8.14, 20.178], [3.58, 0.907, 20.154], [8.335, 7.742, 11.803], [7.233, 9.503, 16.163], [0.544, 7.398, 17.574], [5.278, 9.836, 15.286], [6.904, 5.025, 16.594], [9.991, 6.429, 16.305], [9.158, 3.857, 11.349], [3.674, 8.046, 19.38], [0.484, 1.17, 12.993], [9.861, 1.738, 16.324], [6.501, 5.194, 13.632], [9.026, 7.538, 13.55], [6.009, 2.68, 18.149], [4.269, 4.567, 15.97], [2.852, 5.554, 14.856], [5.17, 5.592, 18.517]]}, "structure_after_r2SCAN": {"cell_angstrom": [10.5, 10.5, 29.0], "elements": "O Si Si Si O O O Si O O O O O O O Si O O Si Si O O Si O O Si O O Si O Si O Si O Si O O O Si O O O O O Si Si O O O Si O O O O Si O O Si O O O O O Si O Si O Si Si Si O O O O Hf O O O Hf Hf O Hf O Hf Hf O O Hf O O O O Hf O O O O Hf Hf O O O Hf O O Hf O O O O Hf O Hf Hf O O Hf Hf Hf O O O O O O O O O Hf O O Hf Hf Hf Hf O O O O Hf O O O O O O O Ta Ta O O O O O O Y O O O Ta Y O O Ta O Ta O O Ta O", "tags": "00010101100101010011101101110001011110000001000010010101011110101100010112121211111222221212111212222222112122211212121121221211112122121122211111111111111111111111111111", "positions_angstrom": [[7.743, 0.365, 5.344], [9.655, 6.299, 7.963], [7.18, 1.645, 6.219], [7.904, 7.048, 10.386], [1.966, 5.513, 5.546], [2.777, 3.899, 9.512], [10.245, 7.582, 7.178], [2.485, 9.164, 10.086], [9.839, 0.388, 10.139], [6.762, 8.245, 5.15], [7.498, 1.3, 7.797], [0.658, 2.661, 10.44], [8.402, 5.485, 7.312], [2.504, 6.498, 12.978], [0.429, 5.288, 7.885], [7.275, 8.422, 18.909], [3.124, 0.401, 6.571], [3.268, 7.054, 7.309], [3.762, 10.666, 15.055], [1.874, 3.72, 10.811], [6.615, 7.841, 9.737], [9.973, 4.476, 5.593], [5.117, 7.675, 10.368], [5.275, 7.281, 11.911], [5.882, 6.712, 7.137], [1.357, 6.668, 11.84], [8.44, 0.736, 12.276], [7.307, 10.41, 9.924], [1.796, 0.036, 7.441], [5.55, 1.588, 6.02], [4.544, 6.226, 7.895], [1.745, 7.844, 10.76], [3.195, 3.532, 7.987], [9.21, 6.878, 9.393], [9.672, 0.604, 13.327], [9.98, 9.501, 13.344], [8.494, 1.252, 17.155], [1.057, 1.199, 8.335], [6.973, 10.341, 8.346], [4.412, 6.795, 5.01], [4.245, 4.676, 7.513], [9.366, 8.758, 5.159], [4.045, 2.17, 8.096], [4.085, 8.933, 10.31], [7.913, 9.271, 5.739], [8.308, 4.665, 5.915], [7.144, 5.593, 5.112], [2.264, 9.379, 8.486], [8.486, 3.717, 13.231], [2.872, 6.86, 5.731], [5.365, 10.351, 7.988], [4.516, 6.449, 9.489], [7.734, 9.245, 7.388], [2.573, 3.079, 12.106], [6.051, 6.814, 5.525], [3.671, 1.827, 15.434], [7.751, 3.126, 5.889], [8.377, 0.912, 10.653], [8.166, 2.452, 10.344], [1.892, 10.604, 10.645], [-0.048, 6.927, 12.575], [1.903, 3.441, 6.975], [7.614, 5.56, 10.861], [0.908, 4.65, 6.452], [1.098, 5.146, 11.144], [5.841, 7.054, 13.381], [0.64, 10.018, 6.47], [0.274, 8.526, 5.978], [4.538, 0.976, 7.138], [0.765, 1.073, 9.932], [1.712, 7.989, 5.341], [1.056, 6.313, 15.383], [8.939, 6.204, 14.553], [2.094, 6.798, 22.019], [10.054, 3.21, 19.735], [10.067, 3.303, 21.813], [8.525, 9.439, 18.792], [2.095, 10.298, 22.022], [4.538, 3.413, 19.764], [3.84, 6.69, 19.857], [6.404, 3.18, 15.243], [0.157, 6.807, 19.304], [2.06, 6.826, 18.93], [3.56, 10.297, 23.42], [6.225, 1.554, 22.318], [7.34, 3.305, 22.02], [4.812, 6.803, 21.836], [6.225, 8.552, 22.318], [0.349, 2.691, 17.879], [4.855, 1.551, 23.792], [6.102, 4.836, 20.204], [7.671, 5.054, 23.836], [10.096, 10.334, 19.656], [3.318, 4.851, 20.204], [0.418, 4.986, 20.112], [7.337, 10.304, 22.023], [9.109, 3.835, 15.86], [3.56, 3.297, 23.42], [8.817, 3.302, 23.4], [10.109, 8.552, 23.767], [7.669, 1.555, 23.835], [10.066, 6.801, 21.813], [3.559, 6.797, 23.418], [4.812, 10.303, 21.836], [0.497, 8.601, 20.194], [2.182, 1.599, 18.477], [2.412, 8.547, 23.836], [8.843, 1.478, 19.909], [2.412, 5.047, 23.836], [4.856, 8.549, 23.793], [0.98, 1.547, 22.301], [7.899, 6.978, 19.292], [2.357, 8.887, 17.579], [0.98, 5.047, 22.298], [3.48, 10.693, 17.906], [2.412, 1.547, 23.841], [7.139, 5.296, 18.493], [8.817, 6.801, 23.4], [5.283, 6.97, 16.483], [2.52, 4.136, 14.467], [10.111, 5.049, 23.768], [4.61, 7.15, 14.44], [10.108, 1.552, 23.768], [4.856, 5.051, 23.794], [3.262, 7.32, 16.516], [4.813, 3.304, 21.837], [6.008, 1.649, 20.224], [1.05, 2.04, 15.383], [4.754, 10.449, 19.513], [0.925, 10.45, 18.134], [2.095, 3.296, 22.022], [4.69, 3.294, 16.362], [0.98, 8.548, 22.298], [8.816, 10.302, 23.4], [7.294, 1.878, 18.703], [7.339, 6.803, 22.021], [6.594, 8.342, 17.379], [8.351, 3.748, 18.857], [7.67, 8.552, 23.835], [6.225, 5.053, 22.319], [10.065, 10.302, 21.813], [3.365, 3.162, 17.931], [0.867, 1.599, 20.158], [9.102, 1.004, 14.8], [9.5, 5.91, 17.702], [3.106, 0.571, 13.551], [7.01, 8.08, 13.887], [7.616, 4.494, 14.639], [2.155, 2.194, 13.802], [6.136, 10.883, 17.996], [9.018, 8.477, 15.529], [2.636, 9.744, 15.742], [6.178, 8.834, 20.04], [3.502, 1.589, 20.005], [8.3, 7.998, 11.645], [7.277, 10.11, 16.082], [0.439, 7.996, 17.416], [5.286, 10.189, 15.201], [6.905, 5.66, 16.451], [9.941, 6.92, 16.203], [9.056, 4.083, 11.224], [3.608, 8.725, 19.34], [0.49, 1.512, 12.97], [9.871, 2.235, 16.232], [6.429, 5.558, 13.581], [8.974, 7.893, 13.414], [5.921, 3.375, 18.031], [4.302, 5.144, 15.917], [2.82, 5.975, 14.813], [5.144, 6.304, 18.37]]}, "run_times": ["melt and quench of 2 cells with the learned potential PET-MAD, 64 runs (170 atoms): 2,291 to 6,774 s each on 4 vCPUs (AMD EPYC, Intel Xeon).", "r²SCAN relaxation, 128 runs (170 atoms): 118 to 1,296 s each on 16 vCPUs (AMD EPYC, Intel Xeon).", "HSE06 single point, 4 runs (170 atoms): 442 to 1,157 s each on 16 vCPUs (AMD EPYC)."]}